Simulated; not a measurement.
{"material": "amorphous SiO₂/largely crystalline HfO₂ with an oxide layer of 75% Mo and 25% Ge", "family": "dipole layers between amorphous silica and largely crystalline hafnia", "design": {"dopant": "Ge", "codopant": "Mo", "share": 75}, "added_cations_1e14_per_cm2": {"Ge": 1.81, "Mo": 5.44}, "method": "Learned potentials made this structure. NEP89 quenched the two films, and PET-MAD relaxed them, and then, with every mass set to 25 u, melted the middle of the stack at 5000 K, held it at 3200 K for 4.5 ps, cooled it to 1400 K in 9 ps and then to 100 K, and relaxed it. r²SCAN at 500 eV (PAW, Γ point, dipole correction) then relaxed it for up to 12 steps, towards 0.12 eV/Å. Atoms tagged 0 stayed where the potentials put them, and those tagged 2 moved as one body. The undoped stacks' and crystalline oxides' values were calculated beforehand in the DFT code, with the same PAW files. A threshold shift is the vacuum step of a blank, which is the same stack with a layer of HfO₂, less this stack's.", "check_against_measurements": "This method missed its check: for six elements, differences between mean shifts were 0.32 V off, where 0.25 was allowed and predicting no change gives 0.44. That supports a large change's direction, and not its size. The other quantities are unchecked. No measured shift was compared for Ge. No measured shift was compared for Mo.", "limits": "There is no silicon channel, gate metal or fixed charge, and the layer was put at the interface by hand. The potentials have no explicit long-range electrostatics. PET-MAD's energies favour large dipoles more than r²SCAN's do, so it probably exaggerates differences between layers. The slab's free faces can set its gap. The melt's height is fixed by an assumed volume for each oxide, which the added thickness mostly repeats.", "note": "This is one small glass. Its step scatters from glass to glass by 0.6 to 1.2 V, depending on the layer, so only the mean of many is a prediction. A state's shares are as the DFT code divides it among the atoms, and another division would give other shares.", "zero_of_the_shifts": "The blank only adds HfO₂ to HfO₂, which should shift nothing, yet its vacuum step lies 0.26 ± 0.05 V from that of the stack with no layer, for an unknown cause. So the zero of these shifts is unsure by about that much, and those from the blank were mostly more negative than the measured ones. This layer's mean shift is negative from the blank and positive from the stack with no layer, so the calculation doesn't show which way it moves a threshold.", "threshold_shift_of_all_cells_V": {"mean": -0.179, "standard_error": 0.084, "cells": 123, "mean_from_the_stack_with_no_layer": 0.086}, "r2SCAN": {"vacuum_step_hafnia_less_silica_eV": -1.83, "slab_gap_eV": 2.517, "highest_filled_state_shares": {"O": 0.95, "Si": 0.0, "Hf": 0.04, "Mo": 0.01, "Ge": 0.0}, "lowest_empty_state_shares": {"O": 0.36, "Si": 0.0, "Hf": 0.06, "Mo": 0.59, "Ge": 0.0}, "threshold_shift_V": 1.096, "largest_force_left_eV_per_angstrom": 0.727, "dopants": {"Ge": {"effective_coordination_number": 3.91, "oxygen_bond_angstrom": 1.754, "share_of_its_oxygens_on_Si": 0.38, "share_of_its_oxygens_on_Hf": 0.38}, "Mo": {"effective_coordination_number": 4.05, "oxygen_bond_angstrom": 1.798, "share_of_its_oxygens_on_Si": 0.19, "share_of_its_oxygens_on_Hf": 0.38}}, "Si_O_Si_bridges": 43, "oxygens_on_one_Si": 10, "O_O_bonds": 0}, "structure_from_the_learned_potentials": {"cell_angstrom": [10.5, 10.5, 30.0], "elements": "O O Si O O O O O O O Si O O O Si Si O O Si Si O O Si Si O O Si O Si Si O Si Si Si Si Si O Si Si O Si O Si O O O O O Si O O O O O O Si O O O O O O O Si O O Si O O O O O O Hf Hf Hf O O O Hf O O O O O Hf O O O Hf Hf Hf O O O Hf O O O O O Hf O O O O O O O Hf O O O O Hf O Hf O O Hf Hf O O O Hf O O O O O Hf O Hf Hf Hf Hf O Hf O O O Hf O Hf O Mo O Mo O O O O O Mo O O O Mo O O O O Ge Mo Ge O O O O O Mo O O O", "tags": "101000101101001011110110100000111000111111111010111100001000001000010111221122212111221111121222212112122121221211111212211122222221111211122221111111111111111111111111111111", "positions_angstrom": [[6.609, 7.245, 11.164], [10.096, 2.97, 5.935], [0.992, 9.493, 11.01], [10.276, 7.886, 8.059], [8.275, 9.634, 7.415], [0.673, 5.413, 7.177], [7.667, 3.07, 10.022], [6.567, 9.819, 5.27], [1.14, 6.222, 9.562], [1.557, 0.37, 11.693], [7.968, 6.648, 6.284], [3.546, 8.307, 17.4], [10.433, 0.871, 7.48], [6.603, 4.826, 8.276], [6.383, 8.804, 11.57], [10.237, 1.318, 5.925], [2.584, 4.332, 13.686], [7.196, 3.763, 20.543], [3.404, 1.998, 9.753], [1.637, 6.448, 11.061], [8.426, 7.992, 5.428], [2.828, 5.368, 11.331], [5.941, 10.0, 17.528], [3.906, 7.888, 7.834], [1.765, 8.075, 11.281], [9.047, 0.356, 5.301], [1.273, 0.52, 8.311], [5.052, 3.951, 6.455], [8.095, 9.594, 5.802], [8.754, 8.41, 8.367], [8.478, 5.57, 9.918], [4.659, 9.64, 10.3], [9.691, 5.307, 12.705], [2.573, 0.771, 5.771], [4.541, 2.48, 6.906], [5.128, 10.182, 5.936], [4.777, 9.034, 11.843], [0.464, 1.502, 12.139], [8.142, 6.87, 10.815], [10.13, 4.923, 14.225], [8.042, 4.29, 9.019], [6.306, 9.713, 10.168], [2.528, 3.912, 12.074], [8.968, 3.991, 12.138], [0.568, 5.785, 12.05], [2.347, 10.496, 7.207], [5.894, 4.077, 13.424], [4.578, 6.407, 7.686], [8.433, 2.664, 11.396], [9.711, 1.704, 11.094], [1.134, 8.846, 16.339], [3.923, 0.534, 10.182], [7.896, 7.128, 7.853], [5.435, 1.147, 6.617], [3.135, 2.264, 6.11], [9.962, 4.317, 6.898], [8.652, 8.223, 9.992], [4.354, 2.448, 8.512], [2.32, 7.533, 7.596], [6.473, 6.124, 5.927], [8.878, 5.3, 6.174], [1.109, 0.936, 5.09], [4.017, 8.541, 9.305], [0.96, 6.769, 8.071], [9.624, 3.639, 8.344], [4.681, 8.892, 6.821], [5.628, 5.337, 7.078], [1.9, 1.799, 9.121], [3.78, 10.468, 5.012], [3.428, 8.9, 14.696], [1.175, 2.954, 12.211], [0.946, 9.859, 9.422], [5.823, 5.741, 22.978], [7.078, 2.239, 24.559], [6.327, 6.023, 20.92], [8.802, 0.255, 19.346], [8.546, 5.743, 23.164], [5.824, 2.24, 22.977], [5.786, 0.49, 24.934], [3.406, 0.403, 19.686], [5.784, 7.496, 24.934], [10.358, 4.935, 19.094], [1.421, 7.125, 18.484], [5.115, 1.47, 13.948], [0.531, 3.992, 24.926], [9.662, 7.491, 23.452], [8.173, 3.704, 17.828], [7.28, 7.566, 21.51], [1.769, 2.594, 18.954], [0.736, 5.62, 20.864], [5.919, 2.202, 20.916], [7.08, 9.238, 24.559], [2.462, 0.274, 17.981], [3.298, 2.242, 23.174], [5.826, 9.236, 22.976], [9.66, 3.991, 23.451], [0.532, 0.491, 24.926], [5.705, 7.0, 19.166], [8.548, 9.24, 23.166], [4.702, 4.05, 21.258], [6.669, 5.82, 16.88], [4.41, 7.494, 23.464], [2.692, 8.942, 20.118], [8.227, 7.489, 24.982], [2.972, 3.991, 24.986], [7.199, 0.634, 20.657], [5.784, 3.994, 24.934], [4.225, 5.934, 15.445], [8.225, 3.991, 24.978], [1.823, 9.24, 24.559], [9.849, 4.056, 21.36], [0.53, 7.491, 24.926], [4.822, 0.096, 16.524], [1.87, 3.804, 21.195], [3.277, 3.907, 19.752], [5.245, 3.431, 16.024], [0.583, 2.276, 20.829], [0.574, 5.735, 22.97], [9.867, 0.407, 21.287], [1.824, 5.739, 24.558], [7.079, 5.741, 24.559], [4.695, 7.536, 21.26], [2.144, 0.631, 15.603], [6.56, 8.66, 16.936], [9.661, 0.492, 23.453], [3.296, 9.244, 23.173], [2.971, 0.492, 24.988], [3.296, 5.743, 23.172], [0.57, 2.239, 22.972], [8.227, 0.49, 24.981], [4.412, 0.492, 23.465], [3.998, 5.094, 18.202], [1.239, 1.659, 17.108], [0.79, 9.326, 20.827], [6.248, 9.175, 20.854], [4.412, 3.994, 23.462], [1.892, 0.704, 20.962], [3.638, 7.386, 19.249], [1.236, 3.298, 16.013], [0.573, 9.236, 22.971], [8.544, 2.24, 23.165], [1.825, 2.241, 24.558], [2.97, 7.491, 24.987], [7.473, 7.296, 18.035], [9.381, 7.23, 17.174], [0.655, 7.295, 16.937], [8.746, 6.574, 12.304], [6.408, 2.548, 13.925], [7.431, 1.916, 12.441], [1.399, 6.05, 15.831], [9.444, 2.267, 19.553], [10.488, 7.471, 21.207], [4.488, 2.201, 19.462], [8.737, 4.119, 19.355], [4.743, 0.402, 21.37], [2.653, 5.898, 20.221], [3.435, 2.953, 11.075], [3.182, 9.688, 16.149], [7.746, 8.975, 19.345], [8.265, 10.403, 14.968], [10.407, 9.674, 19.115], [5.214, 9.826, 19.02], [1.256, 4.556, 14.832], [9.155, 9.749, 13.42], [8.277, 1.123, 16.211], [10.228, 0.88, 13.488], [9.757, 1.103, 17.147], [7.49, 9.288, 12.654], [7.706, 2.51, 15.352], [7.97, 5.884, 19.555], [5.047, 5.045, 16.61], [9.863, 8.464, 14.213], [7.239, 0.605, 17.627], [10.049, 9.402, 11.782]]}, "structure_after_r2SCAN": {"cell_angstrom": [10.5, 10.5, 30.0], "elements": "O O Si O O O O O O O Si O O O Si Si O O Si Si O O Si Si O O Si O Si Si O Si Si Si Si Si O Si Si O Si O Si O O O O O Si O O O O O O Si O O O O O O O Si O O Si O O O O O O Hf Hf Hf O O O Hf O O O O O Hf O O O Hf Hf Hf O O O Hf O O O O O Hf O O O O O O O Hf O O O O Hf O Hf O O Hf Hf O O O Hf O O O O O Hf O Hf Hf Hf Hf O Hf O O O Hf O Hf O Mo O Mo O O O O O Mo O O O Mo O O O O Ge Mo Ge O O O O O Mo O O O", "tags": "101000101101001011110110100000111000111111111010111100001000001000010111221122212111221111121222212112122121221211111212211122222221111211122221111111111111111111111111111111", "positions_angstrom": [[6.62, 7.243, 11.12], [10.096, 2.97, 5.935], [1.058, 9.531, 10.998], [10.276, 7.886, 8.059], [8.275, 9.634, 7.415], [0.673, 5.413, 7.177], [7.701, 3.082, 9.996], [6.567, 9.819, 5.27], [1.123, 6.251, 9.577], [1.62, 0.416, 11.661], [7.968, 6.648, 6.284], [3.911, 8.817, 16.894], [10.433, 0.871, 7.48], [6.603, 4.826, 8.276], [6.414, 8.814, 11.471], [10.237, 1.318, 5.925], [2.675, 4.379, 13.645], [7.706, 4.382, 20.032], [3.401, 2.001, 9.737], [1.678, 6.502, 11.053], [8.426, 7.992, 5.428], [2.849, 5.398, 11.29], [6.176, 10.585, 17.088], [3.906, 7.888, 7.834], [1.85, 8.125, 11.259], [9.047, 0.356, 5.301], [1.273, 0.52, 8.311], [5.052, 3.951, 6.455], [8.095, 9.594, 5.802], [8.754, 8.41, 8.367], [8.506, 5.58, 9.89], [4.674, 9.655, 10.251], [9.752, 5.34, 12.692], [2.573, 0.771, 5.771], [4.541, 2.48, 6.906], [5.128, 10.182, 5.936], [4.825, 9.058, 11.781], [0.527, 1.555, 12.09], [8.156, 6.861, 10.8], [10.206, 4.977, 14.222], [8.053, 4.302, 9.001], [6.315, 9.702, 10.058], [2.591, 3.944, 12.037], [9.108, 4.003, 12.083], [0.621, 5.915, 12.1], [2.347, 10.496, 7.207], [6.066, 4.392, 12.572], [4.578, 6.407, 7.686], [8.509, 2.69, 11.345], [9.782, 1.728, 11.028], [1.506, 9.145, 15.792], [3.921, 0.536, 10.155], [7.896, 7.128, 7.853], [5.435, 1.147, 6.617], [3.135, 2.264, 6.11], [9.962, 4.317, 6.898], [8.664, 8.228, 9.993], [4.354, 2.448, 8.512], [2.32, 7.533, 7.596], [6.473, 6.124, 5.927], [8.878, 5.3, 6.174], [1.109, 0.936, 5.09], [4.004, 8.54, 9.298], [0.96, 6.769, 8.071], [9.624, 3.639, 8.344], [4.681, 8.892, 6.821], [5.628, 5.337, 7.078], [1.896, 1.807, 9.112], [3.78, 10.468, 5.012], [3.708, 9.482, 14.193], [1.227, 3.012, 12.177], [0.966, 9.859, 9.411], [6.282, 6.479, 22.488], [7.537, 2.977, 24.07], [6.753, 6.698, 20.432], [9.14, 0.971, 18.733], [9.005, 6.481, 22.675], [6.283, 2.978, 22.488], [6.245, 1.228, 24.444], [3.745, 1.203, 19.315], [6.243, 8.234, 24.444], [10.832, 5.639, 18.57], [1.75, 7.865, 18.155], [4.915, 2.075, 13.487], [0.99, 4.73, 24.436], [10.121, 8.229, 22.963], [8.627, 4.436, 17.306], [7.705, 8.273, 20.979], [2.339, 2.924, 18.683], [1.212, 6.344, 20.333], [6.39, 2.909, 20.427], [7.539, 9.976, 24.07], [3.023, 0.721, 17.564], [3.757, 2.98, 22.684], [6.285, 9.974, 22.486], [10.12, 4.729, 22.962], [0.991, 1.229, 24.437], [6.039, 7.494, 18.666], [9.007, 9.978, 22.676], [5.181, 4.799, 20.731], [7.002, 6.414, 16.337], [4.869, 8.232, 22.974], [3.061, 9.673, 19.753], [8.686, 8.227, 24.493], [3.432, 4.729, 24.496], [7.626, 1.343, 20.119], [6.244, 4.732, 24.445], [4.586, 6.641, 14.88], [8.684, 4.729, 24.488], [2.282, 9.978, 24.069], [10.314, 4.791, 20.855], [0.99, 8.229, 24.437], [5.118, 0.627, 15.99], [2.302, 4.533, 20.646], [3.75, 4.559, 19.239], [5.59, 4.074, 15.216], [1.017, 2.944, 20.374], [1.033, 6.473, 22.48], [10.243, 1.12, 20.814], [2.283, 6.477, 24.068], [7.538, 6.479, 24.069], [5.159, 8.31, 20.769], [2.217, 1.015, 15.285], [6.818, 9.233, 16.548], [10.12, 1.23, 22.964], [3.755, 9.982, 22.684], [3.431, 1.23, 24.499], [3.756, 6.481, 22.682], [1.03, 2.977, 22.482], [8.686, 1.228, 24.491], [4.871, 1.23, 22.975], [4.367, 5.436, 17.496], [1.404, 1.798, 16.968], [1.17, 10.082, 20.342], [6.704, 9.898, 20.39], [4.871, 4.732, 22.972], [2.309, 1.357, 20.715], [4.042, 8.205, 18.839], [1.396, 3.541, 16.06], [1.032, 9.974, 22.482], [9.003, 2.978, 22.675], [2.284, 2.979, 24.068], [3.429, 8.229, 24.497], [7.784, 7.874, 17.551], [9.729, 7.807, 16.854], [0.99, 7.701, 16.58], [8.747, 6.559, 12.295], [6.31, 3.021, 13.524], [7.461, 1.985, 12.358], [1.634, 6.26, 15.647], [9.946, 2.974, 19.003], [10.919, 8.203, 20.693], [4.978, 2.884, 18.989], [9.206, 4.805, 18.837], [5.191, 1.133, 20.892], [3.173, 6.572, 19.65], [3.468, 2.98, 11.031], [3.482, 10.199, 15.68], [8.232, 9.644, 18.822], [8.229, 10.704, 14.729], [11.094, 10.894, 18.517], [5.502, 10.366, 18.601], [1.358, 4.691, 14.781], [9.142, 9.85, 13.318], [8.372, 1.63, 15.707], [10.285, 0.947, 13.425], [9.81, 1.542, 16.696], [7.519, 9.321, 12.539], [7.823, 2.978, 14.844], [8.39, 6.541, 19.093], [5.396, 5.652, 15.966], [9.764, 8.584, 14.217], [7.374, 1.254, 17.216], [10.112, 9.436, 11.75]]}, "run_times": ["melt and quench of 2 cells with the learned potential PET-MAD, 64 runs (174 atoms): 3,781 to 7,024 s each on 4 vCPUs (AMD EPYC, Intel Xeon).", "r²SCAN relaxation, 128 runs (174 atoms): 132 to 1,080 s each on 16 vCPUs (AMD EPYC, Intel Xeon).", "HSE06 single point, 3 runs (174 atoms): 662 to 1,084 s each on 16 vCPUs (AMD EPYC, Intel Xeon)."]}